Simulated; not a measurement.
{"step": "CH2CH(CH2)NC(CH3)NC(CH2)CH2* → CH3CNCH(CH2)CH2* + CH2C(CH2)N*", "face": "NiAl(100)", "about": "Part of a network of reactions for the thermal atomic layer deposition of NiAl on itself. The slab was cut from the crystal at rev-vdW-DF2's lattice (a = 2.881 Å), and is 8.6 Å thick, with its lowest 57% of atoms held and Al outermost. In rev-vdW-DF2 its surface energy is 26% above that of the lowest face that was tried, (110), at chemical potentials midway between those of the film's equilibria with its two neighbouring solids. In rev-vdW-DF2's tests of this slab with Cl, CO and an adatom, a finer k-mesh than the energies' moved an energy of adsorption by up to 0.02 eV (1.4%), a wider cell (where the site was the same) by 0.007 eV (0.4%), and more held layers by 0.03 eV (1.9%), where the percentages are of those energies' mean size.", "method": "Plane-wave PAW DFT in our DFT code. rev-vdW-DF2 made the structures and vibrations, from starts that learned potentials proposed, and r²SCAN+rVV10, optB88-vdW and RPBE are single points on those structures. optB88-vdW is close kin to rev-vdW-DF2, so their agreement shows little, and RPBE has no dispersion, so it binds large fragments too weakly. A star marks what is adsorbed. Each fragment is alone in its cell on a clean face, where a film that grows is crowded and rough. Energies are electronic, with no zero-point energy unless they say so. The slab is Al72Ni54, with its lowest 72 atoms held, in a cell of 1.49 nm² by 25 Å, with a dipole correction. Its k-mesh is 2×2 shifted for structures and 3×3 shifted for energies, which are extrapolated from a Gaussian smearing of 0.2 eV. Each energy had a search for lower electronic states. rev-vdW-DF2's also tested for a magnet, and the other methods have spin only where it found one. Wavenumbers are with the slab held still, so by the reduced mass the stretch of a bond to one of its atoms is too low, by up to about half where that atom is much the lighter. Reactants and products are each at their lowest found, and apart, from runs that aren't among those timed here. Atoms count as bonded within 1.22 times the sum of their covalent radii plus 0.1 Å, and hollows of different stacking aren't told apart.", "search": "The learned potential PET-MAD began 18 scans and 40 guesses with the bonds half made, and refined the lowest, which it also tried at 24 other places. Another learned potential climbed from 32 copies of the lowest tops. DFT tried 3 of the lowest paths, and a lower one may exist. Moves between sites and conformers are taken to be faster than the step. One calculator jumped between all these structures, which is the likely cause of any warning on its trajectory's energy.", "known_errors": ["Against 15 barriers of small molecules on Ru, Rh, Ir and NiAl, derived from measurements (three are those of functionals that match molecular beams, one of them RPBE), the mean absolute error was 0.41 eV (46% of the mean size) in rev-vdW-DF2, 0.50 (55%) in r²SCAN+rVV10, 0.35 (39%) in optB88-vdW and 0.16 (18%) in RPBE. On average rev-vdW-DF2 put the 7 from the gas 0.56 eV (77%) too low, the 5 splittings on the surface 0.29 eV (31%) too low and the 3 recombinations 0.28 eV (22%) too high. In rev-vdW-DF2, 29 differences between them of over 0.2 eV (0.87 on average) were 58% off, and 86% had the right sign. So rev-vdW-DF2 missed our pass mark (0.2 eV and 25%, with differences under 50% off and 85% right in sign). RPBE met it. Trends between faces are barely tested. No measured case had a halogen, a precursor or a large ligand, or was on Mo or a silicide.", "A random 162 steps were searched again on PET-MAD alone, about three times as hard and from another seed. In rev-vdW-DF2 its top was over 0.1 eV lower (about 14% of a typical barrier) in 24, and that much higher in 11. Only 10 of the lower ones were converged saddles that lead to the products, and those were at most 0.5 eV lower.", "As a test of the program alone, VASP made r²SCAN+rVV10 single points on the same structures for 1099 steps of smaller fragments without spin. Its barriers differed from our DFT code's by a mean 0.004 eV (0.6% of their mean size), and by at most 0.03."], "outcome": "The top is a saddle that was converged on DFT's forces, with a negative curvature along its mode. DFT relaxations from its two sides gave the structures before and after it. Those could stop at 0.05 eV/Å, so either may be a shelf and no true minimum.", "top_above_the_reactants_eV": {"rev-vdW-DF2": 0.94, "r²SCAN+rVV10": 1.02, "optB88-vdW": 0.91, "RPBE": 1.15, "range": "0.24 eV, 24% of their mean size (0.11 eV without RPBE)"}, "reaction_energy_eV": {"rev-vdW-DF2": -0.78, "r²SCAN+rVV10": -0.77, "optB88-vdW": -0.88, "RPBE": -0.83, "range": "0.11 eV, 13% of their mean size (0.11 eV without RPBE)", "signs": "agree"}, "rates": {"about": "By transition-state theory, at kT/h over the highest in free energy of the top and the two sides, with no tunnelling, diffusion or count of equivalent paths. Where two fragments meet, a constant is per site, and is to be multiplied by both coverages. The adsorbate's atoms vibrate harmonically on a rigid slab, with imaginary modes and those under 50 cm⁻¹ raised to that, which understates the entropy of what is loosely bound.", "°C": [200, 300, 400], "forward": {"rev-vdW-DF2_zero_point_change_to_the_top_eV": -0.09, "rev-vdW-DF2_prefactor_over_the_top_at_300_°C_per_s": "2.3e+12", "log10_rate_constant_per_s": {"rev-vdW-DF2": [3.3, 4.9, 6.1], "r²SCAN+rVV10": [2.4, 4.2, 5.5], "optB88-vdW": [3.6, 5.2, 6.3], "RPBE": [1.1, 3.1, 4.5], "range": [2.5, 2.1, 1.8], "range_without_RPBE": [1.2, 1.0, 0.8]}}, "backward": {"rev-vdW-DF2_zero_point_change_to_the_top_eV": -0.03, "rev-vdW-DF2_prefactor_over_the_top_at_300_°C_per_s": "1.0e+12", "log10_rate_constant_per_s": {"rev-vdW-DF2": [-6.0, -2.8, -0.6], "r²SCAN+rVV10": [-6.7, -3.5, -1.1], "optB88-vdW": [-6.7, -3.4, -1.1], "RPBE": [-8.7, -5.0, -2.5], "range": [2.7, 2.2, 1.9], "range_without_RPBE": [0.7, 0.7, 0.5]}}}, "in_rev-vdW-DF2": {"apart": {"CH2CH(CH2)NC(CH3)NC(CH2)CH2*": "C to 1 Al (×4); N to 1 Al (×2)", "CH3CNCH(CH2)CH2*": "C to 1 Al (×3); N to 1 Al", "CH2C(CH2)N*": "C to 1 Al (×2); N to 2 Al"}, "along_the_path": {"before": {"eV_against_the_top_on_the_structures_mesh": -0.26, "parting_N8–C9_Å": 1.49, "bonded": "C to 1 Al (×5); N to 1 Al; N to 2 Al"}, "top": {"eV_against_the_top_on_the_structures_mesh": 0.0, "parting_N8–C9_Å": 1.81, "bonded": "C to 1 Al (×5); N to 2 Al (×2)"}, "after": {"eV_against_the_top_on_the_structures_mesh": -1.0, "parting_N8–C9_Å": 2.97, "bonded": "C to 1 Al (×5); N to 2 Al; N to 1 Al"}}, "at_the_top": {"bonds_to_the_slab_Å": {"C1–Al(s)": [2.14], "C5–Al(s)": [2.16], "N8–Al(s)": [1.92, 2.0], "C9–Al(s)": [2.37], "N14–Al(s)": [1.91, 2.15], "C17–Al(s)": [2.04], "C20–Al(s)": [2.05]}, "own_bonds_Å": {"C1–C4": 1.44, "C4–C5": 1.44, "C4–N8": 1.4, "N8–C9": 1.81, "C9–C10": 1.5, "C9–N14": 1.43, "N14–C15": 1.53, "C15–C17": 1.53, "C15–C20": 1.55}, "bader_charge_e": -4.56, "bader_charges_e": {"C1": -0.52, "C4": 0.36, "C5": -0.51, "N8": -1.53, "C9": 0.03, "C10": 0.04, "N14": -1.47, "C15": 0.29, "C17": -0.63, "C20": -0.65}, "work_function_eV": {"clean": 4.24, "with_it": 3.75}, "largest_move_of_a_slab_atom_Å": 0.39, "wavenumbers_cm-1": "307i 131 139 155 179 203 242 250 274 296 308 327 338 399 408 425 443 489 511 553 578 596 629 654 672 697 733 813 826 854 872 913 920 954 979 988 991 1012 1057 1089 1099 1148 1159 1236 1255 1283 1286 1344 1375 1401 1414 1429 1431 1433 2899 2910 2919 2923 2951 2972 2985 2985 3005 3009 3063 3098", "structure_Å": "C1 0.00 0.00 2.08; H2 0.69 -0.57 2.72; H3 -1.05 -0.22 2.31; C4 0.32 1.40 1.93; C5 1.70 1.79 2.07; H6 1.88 2.87 2.16; H7 2.31 1.19 2.75; N8 -0.57 2.25 1.27; C9 -1.95 3.30 1.80; C10 -1.73 3.57 3.26; H11 -2.55 4.21 3.63; H12 -1.71 2.65 3.88; H13 -0.78 4.11 3.41; N14 -3.07 2.52 1.40; C15 -3.90 1.59 2.29; H16 -3.66 1.85 3.33; C17 -5.39 1.85 2.00; H18 -5.99 1.23 2.69; H19 -5.65 2.90 2.21; C20 -3.66 0.07 2.07; H21 -4.44 -0.45 2.64; H22 -2.71 -0.25 2.53; Al(s) 0.17 -0.70 0.07; Al(s) 2.31 1.36 0.04; Al(s) 0.20 3.28 -0.17; Al(s) -1.87 1.48 -0.05; Al(s) -1.83 5.05 0.20; Al(s) -3.90 3.27 -0.15; Al(s) -5.92 1.38 0.09; Al(s) -3.81 -0.61 0.14"}}, "notes": ["Whatever has over nine atoms other than H is in a wider cell than the rest. Each energy is taken against its own cell's clean slab."], "run_times": ["a search for a fragment's poses with the learned potential PET-MAD (148 atoms): 1,217 s on 16 vCPUs (AMD EPYC).", "a search for a step's saddles with the learned potential PET-MAD (148 atoms): 1,476 s on 16 vCPUs (Intel Xeon).", "rev-vdW-DF2 search for a saddle and its ends in our DFT code, with the learned potential PET-MAD choosing the steps (148 atoms): 1,231 s on 16 vCPUs (AMD EPYC).", "rev-vdW-DF2 relaxation of a slab in our DFT code (126 atoms): 69 s on 16 vCPUs (Intel Xeon).", "rev-vdW-DF2 single point on a slab in our DFT code, with a search for lower electronic states, 3 runs (126 to 148 atoms): 39 to 646 s each on 16 vCPUs (AMD EPYC, Intel Xeon).", "r²SCAN+rVV10 single point on a slab in our DFT code, with a search for lower electronic states, 2 runs (126 to 148 atoms): 194 to 242 s each on 16 vCPUs (AMD EPYC).", "optB88-vdW single point on a slab in our DFT code, with a search for lower electronic states, 2 runs (126 to 148 atoms): 52 to 77 s each on 16 vCPUs (AMD EPYC).", "RPBE single point on a slab in our DFT code, with a search for lower electronic states, 2 runs (126 to 148 atoms): 71 to 82 s each on 16 vCPUs (Intel Xeon).", "searches for saddles and their ends with a learned potential, and not DFT (148 atoms): 22 s on one shared H100.", "rev-vdW-DF2 force constants of an adsorbate by finite differences in our DFT code, 4 runs (148 atoms): 961 to 2,815 s each on 16 vCPUs (AMD EPYC, Intel Xeon)."]}